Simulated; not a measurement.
{"title": "On bare bixbyite Y₂O₃(111), one Y atom takes 3 acnac", "sort": "removal by an acid", "process": "A model of a step in thermal atomic layer etching. Materials and reagents are varied systematically, so this pair needn't be a known or workable etch.", "surface": "bare bixbyite Y₂O₃(111). The reacting atom is one of the top Y atoms, chosen for its low coordination. It starts with 5 O as neighbours.", "notation": "Each energy is that of its equation's right side less the left, so it's negative where energy is released. What isn't in square brackets is a gas. acnac is 4-iminopent-2-en-2-olate.", "series": [{"series": "On oxides, a metal atom takes 3 acnac", "what_changes": "the surface", "here": "bare bixbyite Y₂O₃(111)"}, {"series": "On the (111) face of a bixbyite oxide, a metal atom takes 3 acnac", "what_changes": "the compound", "here": "Y₂O₃"}, {"series": "On bare bixbyite Y₂O₃(111), one Y atom takes 3 of an anionic ligand", "what_changes": "the ligand", "here": "acnac"}, {"series": "On bare bixbyite Y₂O₃(111), one Y atom takes one acnac after another", "what_changes": "their number", "here": 3}, {"series": "On oxides, a metal atom takes as many acnac as its valence", "what_changes": "the surface", "here": "bare bixbyite Y₂O₃(111)"}], "method": {"slab": "The slab was cut from the bulk crystal, with 3 trilayers, of which the lowest is held. Its back is bare and relaxed. For this record DFT relaxed all but the 40 held atoms of the slab's 120 (Y₄₈O₇₂), in a periodic cell of 14.97 by 14.97 Å at 120° (1.94 nm²) that is 27.5 Å high.", "dft": "Plane-wave PAW DFT in our DFT code, with a cutoff of 570 eV (around which the plane waves fade out), the Γ point alone, Gaussian smearing of 0.02 eV and a dipole correction. Each gas is one molecule in a box, at the same cutoff. Structures were converged on r²SCAN+rVV10's own forces, to 0.03 eV/Å unless a doubt says otherwise, by our optimiser, in which a learned potential only chooses the next point. Each energy is then a single point with a search for lower electronic states, magnetic ones included. The values in HSE06-D3(BJ), rev-vdW-DF2, RPBE and ωB97M-V are such single points on r²SCAN+rVV10's structures, and not those methods' own minima or saddles. RPBE has no dispersion term, so can put a state that dispersion binds, as it does a large adsorbed molecule, far too high.", "search": "Each changed surface was searched with the potential PET-MAD-S 1.6, learned from r²SCAN without spin, with D3(BJ) added, in 480 to 720 relaxations from random starts, short hot dynamics, ligands placed anew, hops of anions and hops of protons. Only forms in which every ligand is whole and bonded to the reacting atom, and no other metal atom has moved by over 1.6 Å, were counted. Those counts include a deeper search, from new starts and with more moves of anions, for the surface with 2 acnac on its Y atom and 2 H on its O atoms and the surface without its Y atom and with 3 H in its place. The vacancy was also searched without the limit on moves, which gained 0.1 eV at most. Molecules' shapes and spins were searched with the learned potential OrbMol-v2. DFT relaxed the lowest one or few of each, and its own lowest is given. A lower form may exist.", "crystal": "The bulk crystal is Y₂O₃ in the space group Ia-3, relaxed in r²SCAN+rVV10, with a 3×3×3 mesh of k-points."}, "known_errors": ["This sort missed our check against whether acetylacetone etches oxide powders continuously, a little or not at all, which tests only an order. Over 9 cases, the energy of an atom's whole removal from one flat face in r²SCAN+rVV10 put 7 of 20 like pairs (35%) in the measured order, where the mark was 75% and chance gives 50%. So these energies alone don't tell which oxides an acid etches. No other acid was tested. Split afterwards, 4 of 6 pairs of one valence were right, but only 3 of the other 14. The likely reason is that these energies lack the entropy of the gas that is used up, and so favour a metal that takes more ligands.", "A search with twice the effort and another seed led DFT to a form of one of the changed surfaces over 0.1 eV lower in 11 of 46 repeated cases (by up to 1.33 eV). Those repeats were made without any deeper search. On halides, slabs with 1.5 to 2.1 times the atoms changed 12 cases' energies by 0.076 eV on average (2.1% of their mean size), and by at most 0.22. VASP, on the same structures and where it found the same total moments, changed 26 cases' energies by 0.035 eV on average (1.3% of their mean size), and by at most 0.18. A finer k-mesh changed 24 cases' energies by 0.007 eV on average (0.2% of their mean size), and by at most 0.08.", "With two or more ligands on the atom, one search alone can miss a far lower form. ", "Molecules and crystals passed our check of the changes between like cases, against measured or tabulated enthalpies, which include the vibrations that these energies lack. r²SCAN+rVV10's mean errors, with their shares of the enthalpies' mean size, were 0.17 eV (5%) for 19 sublimations of halides, 0.10 eV (9%) for 13 gaseous dimers and adducts, 0.31 eV (33%) for 9 gas reactions that each exchange two to four F for Cl (half of it from InF₃ alone) and 0.33 eV (35%) for 4 reactions that form gaseous acetylacetonates. In the first two groups its values mostly lie above the enthalpies. On r²SCAN+rVV10's structures the four shares were 4, 8, 50 and 52% in HSE06-D3(BJ); 11, 10, 39 and 46% in rev-vdW-DF2; 43, 42, 41 and 53% in RPBE; 4, 5, 35 and 24% in ωB97M-V.", "Energies are electronic ones, extrapolated to no smearing, with no zero-point, thermal or entropy terms and no spin–orbit coupling. They hold for this slab and coverage, and the slab's size wasn't varied for this case.", "These are differences between minima. No barrier was calculated, nor any decomposition of the ligands, and each gas is the one written molecule, though some would condense or form larger ones."], "values": [{"quantity": "energy of the whole removal from this site", "definition": "[the starting surface] + 3 Hacnac → [the surface without its Y atom and with 3 H in its place] + Y(acnac)₃", "eV": {"r²SCAN+rVV10": -0.62, "HSE06-D3(BJ)": -0.51, "rev-vdW-DF2": -0.46, "RPBE": -0.48, "ωB97M-V": -0.65}, "agreement": "The 4 methods with dispersion agree on the sign, and span 0.19 eV, or 31% of r²SCAN+rVV10's value. RPBE, without dispersion, has the same sign as r²SCAN+rVV10."}, {"quantity": "energy of the whole removal from the bulk crystal", "definition": "[one Y atom's share of the bulk crystal] + 3 Hacnac → Y(acnac)₃ + 1.5 H₂O", "eV": {"r²SCAN+rVV10": 0.79, "HSE06-D3(BJ)": 0.89, "rev-vdW-DF2": 0.78, "RPBE": 0.4, "ωB97M-V": 0.72}, "agreement": "The 4 methods with dispersion agree on the sign, and span 0.17 eV, or 22% of r²SCAN+rVV10's value. RPBE, without dispersion, has the same sign as r²SCAN+rVV10."}], "notes": ["In 144 relaxations, from the site as it was prepared, the potential found no minimum for the Y atom with 3 acnac on it, or for a state on the way to it. Most often a ligand was no longer bonded to the reacting atom. So the values that need it aren't given.", "In the search for the surface with 2 acnac on its Y atom and 2 H on its O atoms, the learned potential met a form 0.53 eV below its own lowest, in which a ligand was no longer bonded to the reacting atom, and which DFT didn't calculate. That form was passed over, so the state may be metastable.", "With 2 acnac, 1 of the surface's own O has changed site. That state's energy includes this, on which the methods can differ much."], "states": {"about": "All of these are r²SCAN+rVV10's, unless a key names another method. An atom's number is its place in the cell, and a bonded neighbour is any atom within about 1.3 times the sum of the covalent radii. A slab's gap and edges are those of the whole thin slab at its k-points, surface states and underside included, so they aren't the material's own. Where a molecule has no bound empty level, its LUMO is a state of its box. The dipole is the whole cell's, and is positive where its positive end is on top. Numbers differ from state to state. Positions are those of the reacting atom, its ligands and their bonded neighbours, or of the atoms around a vacancy, with the vacuum along +z.", "each": [{"state": "the starting surface", "formula": "Y₄₈O₇₂", "bonded_neighbours_Å": {"Y106": "O115 2.18, O80 2.20, O111 2.24, O109 2.24, O88 2.40"}, "bonds_that_tie_it_to_the_surface_Å": {"Y106": [2.18, 2.2, 2.24, 2.24, 2.4]}, "bader_charges_e": {"Y106": 2.19}, "gap_eV": {"r²SCAN+rVV10": 3.51, "HSE06-D3(BJ)": 4.38}, "band_edges_from_the_vacuum_eV": {"r²SCAN+rVV10": {"highest_filled": -5.7, "lowest_empty": -2.19}, "HSE06-D3(BJ)": {"highest_filled": -6.37, "lowest_empty": -1.99}}, "dipole_e_Å": 0.0, "positions_Å": "O80 9.28 3.36 11.06; O88 9.46 0.75 12.39; Y106 9.36 3.00 13.22; O109 7.29 2.23 13.59; O111 9.39 5.20 13.59; O115 11.37 2.33 13.72"}, {"state": "the surface with 2 acnac on its Y atom and 2 H on its O atoms", "formula": "Y₄₈C₁₀H₁₈N₂O₇₄", "other_starts_relaxed_by_dft_lie_higher_by_eV": [0.1, 0.1, 0.9, 0.94, 0.95, 0.97], "bonded_neighbours_Å": {"Y106": "O115 2.17, O109 2.20, O80 2.22, O88 2.23, O136 2.41, O121 2.64", "H151": "O92 0.96", "H152": "O119 0.96"}, "bonds_that_tie_it_to_the_surface_Å": {"Y106": [2.17, 2.2, 2.22, 2.23]}, "ligands'_bonds_to_metal_atoms_Å": ["acnac: O121–Y101 2.62, O121–Y104 2.57, O121–Y106 2.64, C122–Y104 2.85, N127–Y101 2.50", "acnac: O136–Y106 2.41, N142–Y99 2.55"], "rise_from_its_starting_place_Å": 0.05, "bader_charges_e": {"Y106": 2.2, "O121": -1.33, "N127": -1.3, "O136": -1.29, "N142": -1.28, "sum over the ligands": -1.69}, "gap_eV": {"r²SCAN+rVV10": 2.49, "HSE06-D3(BJ)": 3.51}, "dipole_e_Å": 0.88}, {"state": "Hacnac", "formula": "C₅H₉NO", "bonded_neighbours_Å": {"H1": "N8 1.02"}, "bader_charges_e": {"H1": 0.51, "O2": -1.21, "N8": -1.28}}, {"state": "the surface without its Y atom and with 3 H in its place", "formula": "Y₄₇H₃O₇₂", "other_starts_relaxed_by_dft_lie_higher_by_eV": [0.07, 0.17], "bonded_neighbours_Å": {"H120": "O108 0.97", "H121": "O110 0.96", "H122": "O114 0.96", "O80": "Y60 2.18, Y53 2.19, Y68 2.25", "O108": "H120 0.97, Y106 2.28, Y99 2.29", "O88": "Y99 2.20, Y68 2.22, Y103 2.22", "O114": "H122 0.96, Y103 2.25, Y98 2.29", "O110": "H121 0.96, Y104 2.28, Y101 2.30"}, "gap_eV": {"r²SCAN+rVV10": 3.47, "HSE06-D3(BJ)": 4.33}, "dipole_e_Å": 0.17, "positions_Å": "O80 9.27 3.40 10.96; O88 9.50 0.53 12.39; O108 7.21 2.18 13.59; O110 9.44 5.61 14.13; O114 11.70 2.14 14.16; H120 8.04 2.54 13.25; H121 9.41 4.77 14.59; H122 11.26 2.61 14.87"}, {"state": "Y(acnac)₃", "formula": "YC₁₅H₂₄N₃O₃", "bonded_neighbours_Å": {"Y1": "O2 2.21, O32 2.21, O17 2.23, N23 2.37, N38 2.38, N8 2.38"}, "bader_charges_e": {"Y1": 2.27, "O2": -1.29, "N8": -1.29, "O17": -1.29, "N23": -1.3, "O32": -1.29, "N38": -1.29}, "homo_lumo_gap_eV": {"r²SCAN+rVV10": 3.42, "HSE06-D3(BJ)": 4.18}, "positions_Å": "Y1 9.95 11.44 11.19; O2 8.21 10.08 11.25; C3 7.95 8.83 11.24; C4 6.50 8.46 11.19; C5 8.92 7.83 11.27; C6 10.32 8.06 11.35; C7 11.18 6.83 11.48; N8 10.86 9.25 11.35; H9 5.99 8.89 12.06; H10 6.04 8.91 10.31; H11 6.33 7.38 11.17; H12 8.59 6.80 11.26; H13 10.90 6.08 10.73; H14 12.24 7.07 11.37; H15 11.03 6.36 12.45; H16 11.87 9.18 11.45; O17 11.58 11.90 12.63; C18 11.75 12.58 13.71; C19 13.14 12.54 14.29; C20 10.76 13.32 14.33; C21 9.42 13.43 13.89; C22 8.51 14.26 14.76; N23 8.95 12.84 12.82; H24 13.85 12.91 13.54; H25 13.23 13.14 15.19; H26 13.41 11.51 14.51; H27 11.03 13.85 15.24; H28 8.95 15.24 14.95; H29 7.53 14.41 14.29; H30 8.36 13.78 15.72; H31 7.97 13.06 12.69; O32 9.01 12.62 9.57; C33 9.29 13.10 8.42; C34 8.17 13.80 7.71; C35 10.54 13.01 7.82; C36 11.68 12.41 8.41; C37 12.95 12.48 7.61; N38 11.67 11.82 9.59; H39 8.46 14.17 6.73; H40 7.81 14.63 8.32; H41 7.33 13.11 7.60; H42 10.67 13.45 6.85; H43 13.19 13.51 7.35; H44 13.79 12.04 8.15; H45 12.83 11.94 6.66; H46 12.60 11.49 9.83"}, {"state": "H₂O", "formula": "H₂O", "bonded_neighbours_Å": {"H1": "O2 0.96"}, "bader_charges_e": {"H1": 0.57, "O2": -1.14}}]}, "run_times": ["r²SCAN+rVV10 relaxation in our DFT code, with the learned potential PET-MAD choosing the steps, 14 runs (120 to 152 atoms): 65 to 415 s each on 16 vCPUs (AMD EPYC, Intel Xeon).", "r²SCAN+rVV10 single point in our DFT code, with a search for lower electronic states, 14 runs (120 to 152 atoms): 119 to 573 s each on 16 vCPUs (AMD EPYC, AMD EPYC 9755, Intel Xeon, Intel Xeon 6975P-C).", "search for low forms with the learned potential PET-MAD and D3(BJ), 8 runs (120 to 152 atoms): 1,573 to 8,959 s each on 16 vCPUs (AMD EPYC, Intel Xeon).", "search for low forms with the learned potential PET-MAD and D3(BJ) (120 atoms): 2,345 s on 32 vCPUs (AMD EPYC).", "rev-vdW-DF2 single point in our DFT code, with a search for lower electronic states, 4 runs (120 to 152 atoms): 70 to 103 s each on 16 vCPUs (AMD EPYC, Intel Xeon).", "RPBE single point in our DFT code, with a search for lower electronic states, 4 runs (120 to 152 atoms): 60 to 105 s each on 16 vCPUs (AMD EPYC, Intel Xeon).", "HSE06-D3(BJ) single point in our DFT code, with a search for lower electronic states, 3 runs (120 to 122 atoms): 18 to 21 s each on one H200.", "ωB97M-V single point in our DFT code, with a search for lower electronic states, 2 runs (120 to 122 atoms): 44 to 51 s each on one H200.", "HSE06-D3(BJ) single point in our DFT code, with a search for lower electronic states (152 atoms): 25 s on one H100.", "ωB97M-V single point in our DFT code, with a search for lower electronic states, 2 runs (122 to 152 atoms): 59 to 71 s each on one H100.", "search for a molecule's low forms with the learned potential OrbMol-v2, 3 runs (3 to 46 atoms): 8 to 298 s each on 8 vCPUs (AMD EPYC, Intel Xeon).", "r²SCAN+rVV10 relaxation of a molecule in our DFT code, with the learned potential OrbMol-v2 choosing the steps, 3 runs (3 to 46 atoms): 14 to 364 s each on 16 vCPUs (AMD EPYC, Intel Xeon).", "r²SCAN+rVV10 single point of a molecule in our DFT code, with a search for lower electronic states, 2 runs (3 to 16 atoms): 32 to 53 s each on 8 vCPUs (AMD EPYC).", "rev-vdW-DF2 single point of a molecule in our DFT code, with a search for lower electronic states, 2 runs (3 to 16 atoms): 18 to 33 s each on 8 vCPUs (AMD EPYC).", "RPBE single point of a molecule in our DFT code, with a search for lower electronic states, 2 runs (3 to 16 atoms): 11 to 18 s each on 8 vCPUs (AMD EPYC).", "HSE06-D3(BJ) single point of a molecule in our DFT code, with a search for lower electronic states (16 atoms): 19 s on one H200.", "ωB97M-V single point of a molecule in our DFT code, with a search for lower electronic states (16 atoms): 20 s on one H200.", "r²SCAN+rVV10 single point of a molecule in our DFT code, with a search for lower electronic states (46 atoms): 374 s on 16 vCPUs (Intel Xeon).", "rev-vdW-DF2 single point of a molecule in our DFT code, with a search for lower electronic states (46 atoms): 80 s on 16 vCPUs (AMD EPYC).", "RPBE single point of a molecule in our DFT code, with a search for lower electronic states (46 atoms): 54 s on 16 vCPUs (Intel Xeon 6975P-C).", "HSE06-D3(BJ) single point of a molecule in our DFT code, with a search for lower electronic states (46 atoms): 208 s on 16 vCPUs (Intel Xeon).", "a run of our DFT code that needed more memory (46 atoms): 120 s on 16 vCPUs (Intel Xeon).", "ωB97M-V single point of a molecule in our DFT code, with a search for lower electronic states (46 atoms): 92 s on one H100.", "HSE06-D3(BJ) single point of a molecule in our DFT code, with a search for lower electronic states (3 atoms): 20 s on 8 vCPUs (AMD EPYC).", "ωB97M-V single point of a molecule in our DFT code, with a search for lower electronic states (3 atoms): 66 s on 8 vCPUs (AMD EPYC).", "r²SCAN+rVV10 single point of the bulk crystal in our DFT code, with a search for lower electronic states (40 atoms): 28 s on 16 vCPUs (AMD EPYC).", "rev-vdW-DF2 single point of the bulk crystal in our DFT code, with a search for lower electronic states (40 atoms): 12 s on 16 vCPUs (AMD EPYC).", "RPBE single point of the bulk crystal in our DFT code, with a search for lower electronic states (40 atoms): 16 s on 16 vCPUs (AMD EPYC).", "HSE06-D3(BJ) single point of the bulk crystal in our DFT code, with a search for lower electronic states (40 atoms): 26 s on one H200.", "ωB97M-V single point of the bulk crystal in our DFT code, with a search for lower electronic states (40 atoms): 66 s on one H200."]}